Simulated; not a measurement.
{"formula": "La2ZnSb", "space_group": "Amm2", "property": "a calculation that gave no result", "of": {"calculation": "magnetocrystalline anisotropy", "settings": {"functional": "r2SCAN", "self-consistent": false}}, "method": {"name": "magnetocrystalline anisotropy, for the crystal as relaxed in r²SCAN+rVV10", "program": "dft"}, "notes": ["The remaining notes are on the crystal's structure and ground state.", "r²SCAN+rVV10 can give a metal moments that are too large, or that the real one lacks, and can choose the wrong order."], "structure": {"cell": {"a": 4.35, "b": 4.566, "c": 11.868}, "sites": [["La", "2a", 0, 0, 0], ["La", "2b", 0.5, 0, 0.2908], ["Zn", "2a", 0, 0, 0.7306], ["Sb", "2b", 0.5, 0, 0.5771]], "relaxed_in": "r²SCAN+rVV10", "starting_structure": "a calculated one from the Alexandria database"}, "ground_state": {"method": "r²SCAN+rVV10", "program": "dft", "energy_above_hull_meV_per_atom": 80, "magnetic_order": "antiferromagnetic"}, "notes_on_the_results": {"notes": ["The anisotropy is not settled, since the spins' response to spin–orbit coupling could not be solved."]}, "run_times": {"this_calculation": ["r²SCAN single point with force-theorem magnetic anisotropy, stopped by an error (8 atoms, 216 k-points, spin-polarised): 2.7 min on 16 vCPUs (Intel Xeon)."]}}